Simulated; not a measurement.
{"property": "formation energy and charge levels of a defect in a 2D semiconductor or insulator", "host": "monolayer WSe₂ (2H) under 4% biaxial tension", "formula": "WSe2", "defect": "an adatom of Al", "symbol": "Al_ad", "series": ["Adatoms on monolayer WSe₂ under 4% biaxial tension, with what is put in changing", "Al_ad in monolayer WSe₂, with the biaxial strain changing"], "method": "Plane-wave PAW DFT in our DFT code, on a free-standing monolayer that repeats only in its plane, with no symmetry and no vibrations. r²SCAN+rVV10 made 76 rough relaxations in a cell of 48 sites at one k-point, from different sites, remade bonds, random moves and net spins, and from the lowest neutral shapes among 120 relaxations in a learned potential. The search had no starts from the learned potential PET-MAD. In 3,051 other cases its starts gave a neutral form over 0.1 eV (4% of a typical gap) below the other first starts' in 1.0%, and such a form of another defect in 2.4%. That test covered only neutral states. r²SCAN+rVV10 relaxed the lowest few at each charge in the main cell of 108 sites at Γ, and HSE06, which has no dispersion here, relaxed the lowest few of those, and each charge's shape at the next. r²SCAN+rVV10 also tried HSE06's lowest. rev-vdW-DF2 relaxed only r²SCAN+rVV10's lowest, or failing that HSE06's. Each of these three functionals has its own lattice, which is strained and held. Forces were brought under 0.025 eV/Å. The charges from −2 to +2 were tried. The screened hybrid is a single point on HSE06's structure. It is r²SCAN with a share of exact exchange that follows the sheet's calculated screening, from 6% at short range to 100% at long range. Spin–orbit coupling is only in the values that name it, which are single points with any moment along the normal. Each listed charge's lowest state in the main cell was tested by our DFT code's search for lower electronic states. A charged cell is corrected to a lone defect by our own form of the dielectric-slab correction (after Komsa and others, Phys. Rev. X 4, 031044), with r²SCAN+rVV10's static polarisabilities and the far atoms' potentials.", "lab_check_and_known_error": "This kind missed its lab check for levels, sites and ionisation energies, and passed it for the type of doping. The levels were measured by tunnelling in Mo and W dichalcogenides on substrates, while these sheets are free, and are themselves uncertain by 0.1 to 0.35 eV. With spin–orbit shifts added, HSE06's one-electron levels missed 21 measured depths by 0.30 eV on average (14% of the gap, against a mark of 10%), mostly by being shallower, and ordered 87% of clearly different pairs rightly. Its charge transition levels missed 12 by 0.29 eV (15%), the screened hybrid's by 0.27 (14%), and both ordered only 55% rightly. HSE06 had the measured type of doping in 24 of 26 cases, and the site, shape or spin in 10 of 14, some of them measured on thicker crystals, and two hosts' ionisation energies missed by 3% on average. Before doubtful measurements were set aside those were 25 of 29, 10 of 15 and, for three hosts, 6%. No formation energy was checked against a measurement. In r²SCAN+rVV10, and mostly in Mo and W dichalcogenides, a cell about twice as large moved formation energies and levels by 0.02 eV on average (under 1% of the mean energy or gap), though a shallow carrier's can move by 0.2. In that functional VASP repeated 49 formation energies to 0.02 eV on average (0.7% of their mean size), and 99 levels to under 0.01 eV (0.3% of the gap). In 59 cases from across this kind, a search with three times the starts found an HSE06 state that was over 0.1 eV lower (4% of a typical gap) at 10 of 195 charges, by up to 0.85 eV, though at none in a Mo or W dichalcogenide.", "definitions": "A defect counts as named while its guests stay near their sites and no other atom leaves its own by most of a bond. Other defects of the same atoms, such as swaps, weren't searched in full. Charge transition levels are thermodynamic, between the lowest shapes and spins found at each charge, and include the weakly screened energy of charging a sheet in vacuum. Of the band gaps, only the screened hybrid's and G₀W₀'s have that energy too, so a level just beyond another method's edge (a negative depth) can be inside a free sheet's gap. The screened hybrid's depths can be a few tenths of an eV too large, as its gap is mostly wider than G₀W₀'s and lacks spin–orbit coupling. A substrate or a dielectric would narrow the gap, and make donors and acceptors shallower. A carrier spreads over the cell if its mean weight on the outer half of the atoms is over 60% of that on all. A charge that is only such a carrier isn't counted, and a method that doesn't hold a charge has no value for its levels. A defect that is positive at mid-gap acts as a donor, and one that is negative as an acceptor, while a neutral one may still be a deep trap. There two charges are given where a level lies within 0.1 eV, and a neutral defect's spread carrier counts as given up. The screening length is 2π times the in-plane polarisability. One-electron levels are Kohn–Sham eigenvalues above that method's valence band, aligned by the far atoms with no charge correction. They're among the ten bands on either side of the last filled one, less those that spread over the cell. Without spin or spin–orbit coupling each holds two electrons. HSE06's solid reservoirs have r²SCAN+rVV10's cells, which are scaled to its own minimum unless they hold layers, chains or molecules. In a limit that is rich in one of the host's elements, the monolayer sets the other's, and no further compound is considered. A method in which the monolayer is unstable against its elements has no such limits. Heights count from the bent sheet, and nearest atoms are in Å from the defect's middle, with z along the normal. Moments are Hirshfeld's. A small v is a vacancy.", "notes": ["At the charge +2, r²SCAN+rVV10 didn't hold a further hole at the defect.", "At the charge -1, r²SCAN+rVV10 didn't hold a further electron at the defect.", "At the charge -2, r²SCAN+rVV10 didn't hold a further electron at the defect."], "host_values": {"lattice_constants_Å": {"HSE06": [3.419], "r²SCAN+rVV10": [3.431], "rev-vdW-DF2": [3.437]}, "bonds_in_HSE06_Å": {"W–Se": [2.55]}, "band_gap_eV": {"HSE06": 1.49, "screened hybrid": 1.95, "r²SCAN+rVV10": 1.12, "rev-vdW-DF2": 1.09, "r²SCAN+rVV10 with spin–orbit coupling": 0.96}, "valence_band_from_the_vacuum_eV": {"HSE06": -5.59, "screened hybrid": -5.85, "r²SCAN+rVV10": -5.4, "rev-vdW-DF2": -5.42, "r²SCAN+rVV10 with spin–orbit coupling": -5.26}, "static_screening_length_in_r²SCAN+rVV10_Å": 47.7, "formation_energy_eV_per_formula_unit": {"HSE06": -1.8, "r²SCAN+rVV10": -1.48, "rev-vdW-DF2": -1.35}}, "formation_energy_when_neutral_eV": {"caution": "Some of these results are doubtful; see the notes after them.", "from fcc Al": {"HSE06": 2.04, "r²SCAN+rVV10": 2.09, "rev-vdW-DF2": 1.75}, "notes_on_the_results": {"caution": ["A carrier spreads over the cell, so this value depends on the cell's size. In r²SCAN+rVV10 it moves by +0.28 eV from Γ to the zone's boundary."]}}, "energy_released_as_the_free_neutral_atom_joins_the_sheet_eV": {"HSE06": 1.39, "r²SCAN+rVV10": 1.65, "rev-vdW-DF2": 1.6}, "charge_with_the_Fermi_level_at_mid_gap": {"HSE06": "+1", "screened hybrid": "+1", "r²SCAN+rVV10": "+1", "rev-vdW-DF2": "+1"}, "charges_stable_within_the_gap": {"HSE06": [1, 0], "screened hybrid": [1, 0]}, "charge_transition_levels": [{"transition": "(+1/0)", "caution": "Some of these results are doubtful; see the notes after them.", "from_the_vacuum_eV": {"HSE06": -4.56, "screened hybrid": -4.6, "r²SCAN+rVV10": -4.68, "rev-vdW-DF2": -4.7, "r²SCAN+rVV10 with spin–orbit coupling": -4.69}, "above_the_valence_band_eV": {"HSE06": 1.03, "screened hybrid": 1.25, "r²SCAN+rVV10": 0.72, "rev-vdW-DF2": 0.72, "r²SCAN+rVV10 with spin–orbit coupling": 0.57}, "below_the_conduction_band_eV": {"HSE06": 0.46, "screened hybrid": 0.71, "r²SCAN+rVV10": 0.4, "rev-vdW-DF2": 0.37, "r²SCAN+rVV10 with spin–orbit coupling": 0.39}, "notes_on_the_results": {"caution": ["A carrier spreads over the cell, so this is a shallow, band-like level whose depth is mostly set by the cell's size, above all in the screened hybrid. In r²SCAN+rVV10 it moves by +0.27 eV from Γ to the zone's boundary."]}}], "agreement_of_the_methods": "HSE06, r²SCAN+rVV10 and rev-vdW-DF2 agree on the sign of the formation energy from the elements, and span 0.34 eV, or 16% of the largest. HSE06, screened hybrid, r²SCAN+rVV10 and rev-vdW-DF2 agree on its charge at mid-gap. From the vacuum, the 4 functionals' (+1/0) levels span 0.14 eV, or 9% of HSE06's gap.", "states": [{"charge": 1, "method": "HSE06", "net_spin_μB": 0, "structure": "One Al lies 1.90 Å beyond the sheet's outer plane of atoms, in line with a site of W along the normal, with 3 Se at 2.78 Å and 1 W at 3.49 Å.", "Bader_charges_e": ["Al +0.86"], "one_electron_levels_in_the_gap_eV": {"HSE06": [], "r²SCAN+rVV10 with spin–orbit coupling": []}, "charge_correction_eV": 0.77, "nearest_atoms": ["Al 0.00 0.00 3.55", "Se 0.00 2.02 1.65", "Se 1.75 -1.01 1.65", "Se -1.75 -1.01 1.65", "W 0.00 0.00 0.07"]}, {"charge": 0, "method": "HSE06", "net_spin_μB": 1, "structure": "One Al lies 1.82 Å beyond the sheet's outer plane of atoms, in line with a site of W along the normal, with 3 Se at 2.74 Å and 1 W at 3.40 Å.", "largest_moments_μB": ["W 0.17", "W 0.10", "W 0.10", "W 0.10", "W 0.09", "W 0.09", "W 0.09"], "Bader_charges_e": ["Al +0.86"], "electrons_spread_over_the_cell": 1, "one_electron_levels_in_the_gap_eV": {"HSE06": [], "r²SCAN+rVV10 with spin–orbit coupling": []}, "nearest_atoms": ["Al 0.00 0.00 3.47", "Se 0.00 2.04 1.64", "Se 1.76 -1.02 1.64", "Se -1.76 -1.02 1.64", "W 0.00 0.00 0.07"]}], "lowest_neutral_shapes_of_the_search": [{"method": "r²SCAN+rVV10, roughly, in the small cell", "above_the_lowest_eV": 0.0, "net_spin_μB": 1, "structure": "One Al lies 1.76 Å beyond the sheet's outer plane of atoms, in line with a site of W along the normal, with 3 Se at 2.71 Å and 1 W at 3.35 Å."}, {"method": "r²SCAN+rVV10, roughly, in the small cell", "above_the_lowest_eV": 0.31, "net_spin_μB": 1, "structure": "One Al lies 1.90 Å beyond the sheet's outer plane of atoms, in a hollow, with 3 Se at 2.77 Å."}], "run_times": ["r²SCAN+rVV10 single point in our DFT code (48 atoms): 34 s on 4 vCPUs (Intel Xeon).", "r²SCAN+rVV10 rough relaxations of the search, up to eight in turn, in our DFT code, 13 runs (49 atoms): 85 to 6,331 s each on 4 vCPUs (AMD EPYC 9755).", "relaxations with a learned potential, and not DFT (49 atoms): 2 s on one shared H100.", "r²SCAN+rVV10 single point in our DFT code, 4 runs (108 to 109 atoms): 76 to 245 s each on 16 vCPUs (AMD EPYC 9755, Intel Xeon, Intel Xeon 6975P-C).", "r²SCAN+rVV10 relaxation in our DFT code, 10 runs (109 atoms): 88 to 536 s each on 16 vCPUs (AMD EPYC 9755, Intel Xeon 6975P-C).", "HSE06 single point in our DFT code (108 atoms): 291 s on 16 vCPUs (AMD EPYC 9755).", "HSE06 relaxation in our DFT code, 2 runs (109 atoms): 18 to 34 s each on one H100.", "HSE06 search for a lower electronic state in our DFT code, 2 runs (109 atoms): 54 to 66 s each on one H100.", "r²SCAN+rVV10 search for a lower electronic state in our DFT code, 2 runs (109 atoms): 526 to 927 s each on 16 vCPUs (AMD EPYC 9755, Intel Xeon 6975P-C).", "screened hybrid single point in our DFT code (108 atoms): 25 s on one H100.", "screened hybrid single point with a search for a lower electronic state in our DFT code, 2 runs (109 atoms): 57 to 186 s each on one H100.", "rev-vdW-DF2 single point in our DFT code (108 atoms): 64 s on 16 vCPUs (Intel Xeon).", "rev-vdW-DF2 relaxation with a search for a lower electronic state in our DFT code, 2 runs (109 atoms): 140 to 389 s each on 16 vCPUs (AMD EPYC 9755, Intel Xeon 6975P-C).", "r²SCAN+rVV10 spin–orbit single point in our DFT code (108 atoms): 15 s on one H100.", "r²SCAN+rVV10 spin–orbit single point with a search for a lower electronic state in our DFT code, 2 runs (109 atoms): 23 to 79 s each on one H100."]}